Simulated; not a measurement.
{"formula": "HgCd3Te4", "space_group": "P-43m", "property": "self-trapping of a carrier as a small polaron", "of": {"carrier": "hole"}, "method": {"name": "r²SCAN+rVV10 supercell at one k-point, searched from several distortions in PBEsol, with the carrier's self-interaction avoided by taking its energy from an orbital of the distorted, neutral cell and its forces from a run with a twentieth of it", "program": "VASP 6.6.1, with our DFT code for the permittivities", "known_error": "In 34 cases in oxides and halides, of which only three were free holes, it agreed with measurement on whether a carrier traps itself."}, "notes": ["A starting distortion around a single atom was calculated for Te, and for no other element.", "The values leave out spin–orbit coupling.", "The remaining notes are on the crystal's structure and ground state.", "The ground state's two gaps alone don't show whether spin–orbit coupling has inverted the bands.", "Without spin–orbit coupling, a narrow gap in r²SCAN+rVV10 of a compound of Sb, Te, Hg or Tl can be too wide as well as too narrow.", "With spin–orbit coupling a gap in r²SCAN+rVV10 is usually too narrow, unless the bands are inverted, so it needn't be nearer the real one than the gap without."], "caution": "Some of these results are doubtful; see the notes after them.", "structure": {"cell": {"a": 6.519}, "sites": [["Hg", "1a", 0, 0, 0], ["Cd", "3c", 0, 0.5, 0.5], ["Te", "4e", 0.2506, 0.2506, 0.2506]], "relaxed_in": "r²SCAN+rVV10", "starting_structure": "an ordered model of a disordered alloy, made by putting other elements into a structure from the Materials Project or the Crystallography Open Database and relaxing it with the learned potential PET-OMat"}, "values": {"trapping_energy_eV": 0.0}, "ground_state": {"method": "r²SCAN+rVV10", "program": "our DFT code", "energy_above_hull_meV_per_atom": 4, "magnetic_order": "none"}, "notes_on_the_results": {"notes": ["The supercell has 48 atoms, and its images lie 11.3 Å apart. In that cell, at one mean-value k-point, away from Γ, VASP relaxed three starting distortions with PBEsol, in which none bound the hole, and then the likeliest of them with r²SCAN+rVV10. In r²SCAN+rVV10, at that k-point, the undistorted cell's highest filled orbital is 78% on Te, 14% on Cd and 8% on Hg, counting only what lies within spheres about the atoms.", "No self-trapped hole was found. From the likeliest starting structure it spread too far to count as localised in both functionals, even when the forces that it exerts on the atoms were artificially increased. So the trapping energy is given as 0. A large polaron, wider than the cell, isn't ruled out.", "Another form of this crystal is 1 meV per atom lower, so this one may be unstable to a distortion that this supercell can't hold."]}, "run_times": {"this_property": ["Our DFT code, r²SCAN single point, 2 runs (8 atoms): 6 s (32 k-points) and 10 s (128 k-points) on 4 vCPUs (AMD EPYC).", "Our DFT code, r²SCAN single point with band energies, 2 runs (8 atoms, 5×5×5 k-mesh): 9 s (bands at 2 k-points) and 16 s (bands at 36 k-points) on 4 vCPUs (AMD EPYC).", "Our DFT code, r²SCAN DFPT Γ-point phonons, permittivity and Born charges with their ground state (8 atoms, 128 k-points, 128-point k-mesh for the density and further k-points of its own for the field's response): 70 s on 16 vCPUs (AMD EPYC)."]}}